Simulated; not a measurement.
{"material": "amorphous Tb₂O₃ on monolayer WS₂", "family": "amorphous insulators on monolayer channels", "design": {"channel": "WS2", "host": "Tb", "guest": null, "share": 0.3, "nitrogen": 0}, "what": "one periodic stack of amorphous Tb₂O₃ and monolayer WS₂, with two interfaces", "formula": "Tb42W12H8O67S24", "method": "A stack is periodic, with one perfect trigonal prismatic sheet of 12 formula units between the two faces of a film of the insulator. The film was melted and quenched alone by the learned potential PET-MAD, with every mass set to 25 u, and four hydrogens on each face, which extra anions balance (two H₂O in an oxide). Restraints kept it within 21 Å, the anions apart, and each hydrogen on an anion near its face. That potential, with D3's dispersion, laid the sheet on the film and set the stack's height. Then r²SCAN+rVV10 relaxed its atoms for up to about eight steps at Γ, and r²SCAN at one other k-point lined up the sheet and the film's middle by the potentials at their atoms. The insulator's edges are medians over 6 cells of the glass alone, which PET-MAD quenched and r²SCAN relaxed. They are from PBE0 with 1/ε∞ of exact exchange, in one snapshot of PET-MAD's zero-point and 300 K vibrations. The sheet is cut from the 2H crystal, as r²SCAN+rVV10 relaxes that. Its edges are the free sheet's in HSE06, each moved as spin–orbit coupling moves r²SCAN's. The code is our DFT code, but for the crystal, the spin–orbit shifts and the glass's ε∞, which are VASP's.", "check_against_measurements": {"summary": "This method failed its check, against 20 barriers for holes by photoemission on MoS₂ and WS₂ of one or more layers. A change of insulator was 1.31 eV off (root mean square), where 0.5 was allowed and predicting no change gives 1.28. The values were 1.0 eV off, and the worst, one each of TiO₂ and ZnO, 2.5 eV. Three changes of channel on silica were 0.95 eV off, against 0.57. Six conduction edges by internal photoemission were from 0.4 eV too low to 1.4 eV too high. These figures are from before hydrogen was tethered to the anions in the melt. The channel's gap, which the barrier for electrons subtracts, is unchecked, as are the density, the permittivity and the bonds.", "properties": {}}, "known_limit": "Where our DFT code holds a lanthanide's 4f shell in the core, it uses pslibrary's PAW files with an added f projector. That projector was set by agreement with VASP, so a repeat in VASP isn't wholly independent.", "caveats": ["The barriers rest on the dipoles of the film's faces, which the potential and the assumed amount of hydrogen set, and the standard errors leave that out. The potential feels no long-range field, and nothing keeps a film unpolarised. So a stack's barriers are for the film's middle, between faces whose own can differ by 2 eV. An insulator that is grown on a sheet may meet it quite differently, and its screening of the sheet's gap isn't included.", "A stack has a gap if r²SCAN gives it over 0.3 eV at its one k-point. The others are averaged in, and the mean is unsound if they are the majority.", "The learned potential treated Tb as Y. DFT has Tb with its 4f shell in the core, so the edges leave out any 4f levels.", "By our own rule, a cell is partly crystallised if its cations' strongest Bragg peak is over half a perfect crystal's. Glassy ones have 0.15 to 0.4 of it, and some lie between.", "The hybrid's gaps of these glasses can miss those of real films by about 2 eV either way. Silica's is 9.9 eV against a measured 8.9 (Afanas'ev and Stesmans, 2000).", "The quick quench leaves defects in some films, such as molecules of water, or silicon with under four anions."], "this_stack": {"electron_barrier_ev": 3.248, "hole_barrier_ev": -0.179, "r2scan_gap_at_one_k_point_ev": 0.971}, "mean_of_all_stacks": {"electron_barrier_ev": 2.764, "hole_barrier_ev": 0.304, "percent_with_a_gap": 100.0}, "partly_crystallised": false, "strongest_bragg_peak_of_the_cations": 0.457, "closest_pair_across_without_hydrogen": {"atoms": "S–O", "angstrom": 3.04}, "hydrogens_on_no_anion": 0, "oxygens_with_two_or_more_hydrogens": 0, "quench_ps": 14.4, "structure_from_learned_potential": {"lattice_angstrom": [[10.97, 0.0, 0.0], [-5.485, 9.5, 0.0], [0.0, 0.0, 23.923]], "sites_fractional": [["W", 0.1665, 0.6738, 0.0605], ["S", 0.8322, 0.3378, 0.9978], ["S", 0.8347, 0.3414, 0.1275], ["W", 0.3344, 0.0068, 0.0596], ["S", 0.9998, 0.6711, 0.9947], ["S", 0.0005, 0.6742, 0.1254], ["W", 0.1678, 0.1729, 0.0602], ["S", 0.8333, 0.8403, 0.9956], ["S", 0.8363, 0.839, 0.126], ["W", 0.3361, 0.5072, 0.0619], ["S", 0.0003, 0.1737, 0.996], ["S", 0.0038, 0.1742, 0.1271], ["W", 0.5016, 0.8399, 0.0621], ["S", 0.1687, 0.5059, 0.9972], ["S", 0.1677, 0.5084, 0.1261], ["W", 0.5005, 0.3388, 0.0596], ["S", 0.1678, 0.0069, 0.9939], ["S", 0.1683, 0.0061, 0.1244], ["W", 0.6679, 0.673, 0.0611], ["S", 0.3335, 0.3411, 0.9949], ["S", 0.3347, 0.3386, 0.1254], ["W", 0.8357, 0.0068, 0.0622], ["S", 0.5015, 0.674, 0.9966], ["S", 0.5022, 0.6729, 0.1273], ["W", 0.6673, 0.1726, 0.0626], ["S", 0.3343, 0.8384, 0.996], ["S", 0.3327, 0.841, 0.1251], ["W", 0.8338, 0.5063, 0.061], ["S", 0.5038, 0.1719, 0.9948], ["S", 0.4983, 0.1727, 0.126], ["W", 0.0013, 0.8396, 0.0596], ["S", 0.6679, 0.5071, 0.9949], ["S", 0.6656, 0.5045, 0.1258], ["W", 0.0, 0.3389, 0.062], ["S", 0.6703, 0.008, 0.998], ["S", 0.6678, 0.0059, 0.1279], ["O", 0.157, 0.5527, 0.6901], ["O", 0.402, 0.5756, 0.5554], ["O", 0.9828, 0.101, 0.3399], ["O", 0.0292, 0.8211, 0.35], ["Tb", 0.4516, 0.2121, 0.3495], ["Tb", 0.0047, 0.568, 0.5478], ["Tb", 0.1152, 0.5069, 0.3911], ["O", 0.1765, 0.9247, 0.5092], ["O", 0.4162, 0.6853, 0.7415], ["O", 0.3589, 0.9811, 0.3375], ["O", 0.399, 0.8641, 0.4374], ["Tb", 0.2721, 0.9326, 0.5921], ["Tb", 0.0578, 0.0336, 0.6605], ["O", 0.6516, 0.6639, 0.7857], ["O", 0.7035, 0.6337, 0.6408], ["O", 0.0001, 0.2829, 0.4252], ["Tb", 0.9606, 0.342, 0.6625], ["Tb", 0.1789, 0.862, 0.2813], ["Tb", 0.2315, 0.7417, 0.7514], ["O", 0.0431, 0.8333, 0.6146], ["O", 0.739, 0.201, 0.8418], ["O", 0.5996, 0.442, 0.3274], ["O", 0.8275, 0.3575, 0.5116], ["O", 0.3897, 0.2554, 0.2576], ["O", 0.9926, 0.6626, 0.7556], ["Tb", 0.9034, 0.6667, 0.6692], ["O", 0.4264, 0.5528, 0.8626], ["O", 0.5422, 0.4181, 0.4692], ["O", 0.5507, 0.192, 0.6729], ["Tb", 0.1991, 0.4396, 0.8753], ["O", 0.6832, 0.9835, 0.374], ["O", 0.0218, 0.6496, 0.2533], ["Tb", 0.1383, 0.179, 0.4164], ["O", 0.889, 0.8481, 0.7165], ["O", 0.1106, 0.259, 0.6748], ["Tb", 0.3344, 0.6812, 0.4934], ["O", 0.7425, 0.0649, 0.5019], ["Tb", 0.5076, 0.5285, 0.3944], ["O", 0.3124, 0.119, 0.4253], ["O", 0.4881, 0.0949, 0.5378], ["Tb", 0.2414, 0.3537, 0.59], ["O", 0.7811, 0.5393, 0.8387], ["O", 0.3065, 0.317, 0.3544], ["O", 0.3603, 0.7955, 0.2504], ["O", 0.7483, 0.6668, 0.2496], ["O", 0.9748, 0.9698, 0.4448], ["O", 0.3443, 0.5819, 0.4173], ["Tb", 0.8505, 0.2128, 0.357], ["O", 0.4296, 0.9395, 0.7874], ["O", 0.3324, 0.8605, 0.6721], ["Tb", 0.9527, 0.2355, 0.5134], ["O", 0.9117, 0.307, 0.7507], ["Tb", 0.2456, 0.1449, 0.8033], ["O", 0.8456, 0.6234, 0.5191], ["Tb", 0.6451, 0.7395, 0.702], ["O", 0.1695, 0.5587, 0.8123], ["Tb", 0.513, 0.5183, 0.2608], ["O", 0.2568, 0.1434, 0.6048], ["O", 0.765, 0.155, 0.6278], ["O", 0.2312, 0.0814, 0.7192], ["Tb", 0.3466, 0.67, 0.6368], ["Tb", 0.4124, 0.2746, 0.6755], ["Tb", 0.7229, 0.9592, 0.5788], ["O", 0.1185, 0.6268, 0.4642], ["O", 0.6419, 0.2333, 0.3978], ["Tb", 0.8803, 0.7596, 0.8038], ["Tb", 0.6679, 0.2732, 0.5914], ["Tb", 0.2518, 0.4419, 0.7391], ["O", 0.9823, 0.3932, 0.8906], ["O", 0.5297, 0.6709, 0.3233], ["Tb", 0.5381, 0.7726, 0.8195], ["Tb", 0.8624, 0.1244, 0.8018], ["Tb", 0.371, 0.2078, 0.5128], ["O", 0.0433, 0.3662, 0.3038], ["Tb", 0.76, 0.4615, 0.4453], ["Tb", 0.1651, 0.5611, 0.2548], ["O", 0.0972, 0.9233, 0.842], ["O", 0.5133, 0.3529, 0.5848], ["O", 0.2146, 0.6815, 0.3348], ["O", 0.4017, 0.3571, 0.7622], ["O", 0.7153, 0.7919, 0.529], ["O", 0.1251, 0.2568, 0.8188], ["Tb", 0.4466, 0.812, 0.347], ["Tb", 0.5499, 0.4574, 0.8321], ["Tb", 0.5225, 0.0823, 0.857], ["O", 0.569, 0.8438, 0.6439], ["Tb", 0.1997, 0.8795, 0.4219], ["O", 0.5014, 0.8818, 0.8912], ["Tb", 0.9466, 0.8651, 0.5261], ["O", 0.2929, 0.4577, 0.2404], ["O", 0.9483, 0.0429, 0.5797], ["Tb", 0.6141, 0.5752, 0.5542], ["O", 0.8707, 0.4723, 0.6271], ["Tb", 0.5527, 0.0042, 0.7023], ["Tb", 0.8372, 0.8844, 0.3763], ["Tb", 0.1677, 0.2487, 0.2803], ["O", 0.1182, 0.0246, 0.2476], ["O", 0.6924, 0.9517, 0.7549], ["O", 0.3788, 0.4797, 0.662], ["O", 0.0739, 0.4035, 0.575], ["O", 0.7528, 0.6563, 0.3973], ["O", 0.1932, 0.2597, 0.5033], ["Tb", 0.8536, 0.6029, 0.3196], ["Tb", 0.9193, 0.4585, 0.8113], ["O", 0.8026, 0.9103, 0.8523], ["O", 0.8948, 0.4645, 0.3734], ["Tb", 0.5816, 0.0653, 0.4563], ["O", 0.4357, 0.2215, 0.8549], ["O", 0.2429, 0.7232, 0.5693], ["H", 0.3848, 0.2065, 0.2236], ["H", 0.8039, 0.6998, 0.2161], ["H", 0.4203, 0.8363, 0.2185], ["H", 0.0167, 0.9682, 0.2441], ["H", 0.8944, 0.3182, 0.9054], ["H", 0.8233, 0.9168, 0.8917], ["H", 0.1078, 0.9178, 0.8818], ["H", 0.532, 0.8698, 0.9273]]}, "structure_after_r2scan": {"lattice_angstrom": [[10.97, 0.0, 0.0], [-5.485, 9.5, 0.0], [0.0, 0.0, 23.923]], "sites_fractional": [["W", 0.11, 0.6519, 0.0603], ["S", 0.7779, 0.3171, 0.9937], ["S", 0.7781, 0.319, 0.1258], ["W", 0.2763, 0.9838, 0.0593], ["S", 0.9445, 0.6497, 0.993], ["S", 0.9429, 0.6511, 0.125], ["W", 0.1104, 0.1506, 0.0589], ["S", 0.7762, 0.8175, 0.9937], ["S", 0.7784, 0.8178, 0.1249], ["W", 0.2788, 0.4843, 0.0611], ["S", 0.9433, 0.1513, 0.9937], ["S", 0.9453, 0.1509, 0.1255], ["W", 0.4439, 0.8181, 0.0607], ["S", 0.1123, 0.4853, 0.9956], ["S", 0.1109, 0.4846, 0.126], ["W", 0.4432, 0.3169, 0.0588], ["S", 0.1106, 0.984, 0.9929], ["S", 0.1087, 0.9828, 0.1241], ["W", 0.6107, 0.651, 0.0596], ["S", 0.2768, 0.3186, 0.9934], ["S", 0.2769, 0.3153, 0.1252], ["W", 0.7783, 0.9848, 0.0599], ["S", 0.4436, 0.6509, 0.9952], ["S", 0.4454, 0.6514, 0.1263], ["W", 0.6118, 0.1521, 0.0604], ["S", 0.2764, 0.8169, 0.9947], ["S", 0.2758, 0.8186, 0.1258], ["W", 0.7777, 0.4841, 0.0591], ["S", 0.445, 0.1496, 0.9939], ["S", 0.4428, 0.1507, 0.125], ["W", 0.9435, 0.8164, 0.0585], ["S", 0.6106, 0.4844, 0.9934], ["S", 0.6092, 0.4828, 0.1249], ["W", 0.9437, 0.3172, 0.06], ["S", 0.6118, 0.9858, 0.9953], ["S", 0.6121, 0.9853, 0.1261], ["O", 0.171, 0.5579, 0.6936], ["O", 0.4188, 0.5822, 0.5556], ["O", 0.0034, 0.1115, 0.3381], ["O", 0.0558, 0.8333, 0.3479], ["Tb", 0.4772, 0.2238, 0.3501], ["Tb", 0.0244, 0.5735, 0.5486], ["Tb", 0.1416, 0.5192, 0.3908], ["O", 0.2006, 0.9425, 0.5089], ["O", 0.4313, 0.6941, 0.7446], ["O", 0.3873, 0.9931, 0.3372], ["O", 0.4212, 0.8787, 0.4378], ["Tb", 0.2929, 0.944, 0.5938], ["Tb", 0.0718, 0.0401, 0.6616], ["O", 0.6646, 0.6685, 0.7878], ["O", 0.7204, 0.6368, 0.6399], ["O", 0.0211, 0.294, 0.4246], ["Tb", 0.9749, 0.3456, 0.6659], ["Tb", 0.2078, 0.8756, 0.2806], ["Tb", 0.2518, 0.7554, 0.7524], ["O", 0.0617, 0.8434, 0.614], ["O", 0.7203, 0.1442, 0.8599], ["O", 0.6261, 0.4569, 0.328], ["O", 0.8482, 0.3646, 0.5111], ["O", 0.4197, 0.2731, 0.2574], ["O", 0.0112, 0.6746, 0.7557], ["Tb", 0.922, 0.6743, 0.6685], ["O", 0.4364, 0.5537, 0.8635], ["O", 0.5644, 0.425, 0.4684], ["O", 0.5681, 0.2003, 0.6728], ["Tb", 0.2063, 0.4464, 0.8762], ["O", 0.7042, 0.9965, 0.3759], ["O", 0.0474, 0.6654, 0.2475], ["Tb", 0.158, 0.1884, 0.4155], ["O", 0.9012, 0.8501, 0.7158], ["O", 0.1313, 0.2694, 0.6778], ["Tb", 0.3586, 0.6959, 0.4941], ["O", 0.7616, 0.0721, 0.5028], ["Tb", 0.5343, 0.5418, 0.3952], ["O", 0.3333, 0.1305, 0.4236], ["O", 0.5069, 0.1022, 0.5388], ["Tb", 0.2621, 0.3629, 0.5914], ["O", 0.8006, 0.5504, 0.8409], ["O", 0.3326, 0.3374, 0.3544], ["O", 0.3882, 0.8088, 0.2489], ["O", 0.7724, 0.6595, 0.241], ["O", 0.9926, 0.9818, 0.4447], ["O", 0.3777, 0.6114, 0.4132], ["Tb", 0.872, 0.2286, 0.3562], ["O", 0.4492, 0.9498, 0.7865], ["O", 0.3523, 0.8686, 0.6729], ["Tb", 0.9743, 0.2419, 0.5141], ["O", 0.893, 0.3024, 0.7538], ["Tb", 0.2602, 0.1535, 0.8042], ["O", 0.8648, 0.6308, 0.52], ["Tb", 0.655, 0.7364, 0.7023], ["O", 0.1794, 0.5678, 0.8149], ["Tb", 0.5427, 0.5324, 0.2611], ["O", 0.2706, 0.1496, 0.6057], ["O", 0.7787, 0.1589, 0.6299], ["O", 0.2466, 0.0862, 0.7201], ["Tb", 0.3603, 0.6764, 0.6375], ["Tb", 0.4283, 0.2802, 0.6763], ["Tb", 0.7395, 0.9638, 0.5792], ["O", 0.142, 0.6378, 0.464], ["O", 0.6692, 0.2475, 0.3957], ["Tb", 0.896, 0.7697, 0.804], ["Tb", 0.6856, 0.2812, 0.5917], ["Tb", 0.2753, 0.4524, 0.7417], ["O", 0.9703, 0.3561, 0.8822], ["O", 0.5687, 0.6916, 0.3225], ["Tb", 0.5579, 0.7854, 0.8206], ["Tb", 0.8726, 0.1318, 0.8092], ["Tb", 0.3852, 0.2113, 0.5133], ["O", 0.0732, 0.3825, 0.3035], ["Tb", 0.7843, 0.4722, 0.4449], ["Tb", 0.1905, 0.5762, 0.2541], ["O", 0.1179, 0.9291, 0.8427], ["O", 0.5246, 0.3576, 0.585], ["O", 0.235, 0.6962, 0.333], ["O", 0.4215, 0.3621, 0.7636], ["O", 0.733, 0.7993, 0.5267], ["O", 0.144, 0.27, 0.819], ["Tb", 0.471, 0.8222, 0.3493], ["Tb", 0.5649, 0.4622, 0.8346], ["Tb", 0.5051, 0.0602, 0.8634], ["O", 0.5843, 0.8486, 0.6453], ["Tb", 0.2225, 0.8909, 0.4216], ["O", 0.4468, 0.8385, 0.8903], ["Tb", 0.967, 0.8741, 0.5257], ["O", 0.3207, 0.4733, 0.2356], ["O", 0.9663, 0.0517, 0.5793], ["Tb", 0.6324, 0.5809, 0.5532], ["O", 0.8885, 0.477, 0.6275], ["Tb", 0.5783, 0.0155, 0.7024], ["Tb", 0.8501, 0.8973, 0.3768], ["Tb", 0.1959, 0.2664, 0.2808], ["O", 0.1507, 0.0437, 0.2494], ["O", 0.7114, 0.9565, 0.7574], ["O", 0.4037, 0.4943, 0.6645], ["O", 0.0919, 0.4104, 0.5775], ["O", 0.7805, 0.6686, 0.3972], ["O", 0.2108, 0.2695, 0.5032], ["Tb", 0.8781, 0.6166, 0.3198], ["Tb", 0.943, 0.4795, 0.8083], ["O", 0.8181, 0.913, 0.8554], ["O", 0.9204, 0.4762, 0.3712], ["Tb", 0.6049, 0.08, 0.4564], ["O", 0.4462, 0.2242, 0.8586], ["O", 0.2602, 0.7331, 0.5694], ["H", 0.3989, 0.2127, 0.2254], ["H", 0.8469, 0.6854, 0.2143], ["H", 0.455, 0.8484, 0.2188], ["H", 0.0514, 0.9903, 0.2584], ["H", 0.8729, 0.2833, 0.8909], ["H", 0.8385, 0.9222, 0.8948], ["H", 0.1214, 0.9253, 0.883], ["H", 0.4573, 0.7991, 0.9245]]}, "definitions": "The barrier for holes is the channel's valence edge less the insulator's, and that for electrons is the insulator's conduction edge less the channel's. By our own rule, the glass's valence edge passes over one filled level for every 20 anions, which in oxides usually puts it 0.2 to 0.7 eV under the highest, and with nitrogen can put it further. Its conduction edge passes over up to as many empty levels that are spread over fewer than ten atoms.", "run_times": ["r²SCAN and HSE06 on the channel in our DFT code, 2 runs (3 to 12 atoms): 22 to 28 s each on 16 vCPUs (AMD EPYC, Intel Xeon).", "melt, quench and vibrations of the glass with PET-MAD, 6 runs (95 atoms): 2,027 to 2,539 s each on 4 vCPUs (AMD EPYC).", "r²SCAN relaxation of the glass in our DFT code, 6 runs (95 atoms): 109 to 561 s each on 16 vCPUs (AMD EPYC, Intel Xeon).", "levels of the glass in our DFT code, once with HSE06 and twice with dielectric-dependent PBE0, 6 runs (95 atoms): 208 to 405 s each on 16 vCPUs (AMD EPYC).", "melt and quench of the film with PET-MAD, 16 runs (117 atoms): 1,512 to 6,710 s each on 4 vCPUs (AMD EPYC).", "relaxation of the sheet on the film with PET-MAD and D3, 16 runs (153 atoms): 226 to 657 s each on 4 vCPUs (AMD EPYC, Intel Xeon).", "r²SCAN+rVV10 relaxation of the stack in our DFT code, 16 runs (153 atoms): 69 to 399 s each on 16 vCPUs (AMD EPYC, Intel Xeon)."]}